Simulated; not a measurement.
{"formula": "Tb3ONSe2", "space_group": "C2/m", "property": "point defect", "of": {"defect": "O vacancy"}, "method": {"name": "DD-RSH-CAM supercell at one k-point, with the atoms held where r²SCAN left them after a search in PBEsol, and corrected for its size", "program": "VASP 6.6.1, with our DFT code for the band gap and the permittivities, and pydefect 0.10.1 for the correction", "known_error": "Seven anion vacancies' levels were 0.2 eV from measured ones on average."}, "notes": ["Charges from +2 to 0 were calculated, in a supercell of 56 atoms whose images lie 9.7 Å apart. There, at one mean-value k-point, away from Γ, VASP relaxed six defect structures with PBEsol, and then, with r²SCAN, the best at each charge that the defect held. A relaxation stops, often at its first step in the second functional, once it is predicted to gain under 4 meV more in the first or 8 meV in the second, and that gain is counted. One that runs out of steps may have up to 50 meV left. The size correction (after Kumagai and Oba) uses a static permittivity of 13.0 to 16.6 by axis.", "In our tests on nine oxides of Zn, Cd or main-group metals, DD-RSH-CAM's gap was always wider than the measured one, by 0.7 eV on average. So this gap may be too wide, and levels may lie nearer one edge or both than is given.", "The remaining notes are on the crystal's structure and ground state.", "Tb is calculated as trivalent, with its 4f electrons held in the core, so their moment and levels are left out. Its PAW file is pslibrary's, regenerated with an added f projector that was set by agreement with VASP.", "Tb's filled 4f level can really lie above the anions' bands, and narrow the gap greatly.", "The gap in r²SCAN is usually too narrow, unless a real 4f level lies inside it."], "caution": "Some of these results are doubtful; see the notes after them.", "values": {"host_band_gap_eV": 3.29, "stable_charges": [2, 1, 0], "further_charges_may_be_stable": true, "transition_levels": [{"charges": "+2/+1", "above_valence_band_eV": 1.96, "below_conduction_band_eV": 1.33}, {"charges": "+1/0", "above_valence_band_eV": 2.59, "below_conduction_band_eV": 0.69}]}, "structure": {"cell": {"a": 15.548, "b": 3.914, "c": 9.753, "beta": 98.17}, "sites": [["Tb", "4i", 0.0476, 0, 0.2586], ["Tb", "4i", 0.1943, 0, 0.675], ["Tb", "4i", 0.3926, 0, 0.0555], ["O", "4i", 0.4627, 0, 0.8623], ["N", "4i", 0.0952, 0, 0.811], ["Se", "4i", 0.2141, 0, 0.1497], ["Se", "4i", 0.3702, 0, 0.5289]], "relaxed_in": "r²SCAN", "starting_structure": "a calculated one from the Materials Project"}, "ground_state": {"method": "r²SCAN", "program": "our DFT code", "energy_above_hull_meV_per_atom": 2, "magnetic_order_without_4f_moments": "none"}, "notes_on_the_results": {"notes": ["VASP then ran DD-RSH-CAM on three of the defect's structures and on the perfect cell, with the atoms held. Those are the states that were stable in r²SCAN or might become so, and the hybrid hasn't tested any other charge. The valence-band top is the perfect cell's highest level, moved by r²SCAN's step from its k-point to the true top, and the gap of 3.3 eV is DD-RSH-CAM's by our DFT code. The 4f electrons of Tb are held in the core, so any band edge, level or trapping that they would bring is left out. DD-RSH-CAM's share of exact exchange falls from 100% at short range to 16% at long range, which is the inverse of the crystal's electronic permittivity, and is half way between at 0.4 Å.", "As the Fermi level rises through the gap, the defect's charge goes from +2 to +1, then 0. (+2/+1) lies 1.96 eV above the valence-band top and 1.33 eV below the conduction-band bottom. (+1/0) lies 2.59 eV above the valence-band top and 0.69 eV below the conduction-band bottom. No negative state was found to be stable in the gap.", "Counting from the valence-band top, the study from r²SCAN's energies, in HSE06's gap of 2.9 eV, has (+2/+1) at 1.66 eV; (+1/0) at 2.36 eV. That puts (+2/+1) 1.27 eV and (+1/0) 0.57 eV below HSE06's conduction-band bottom.", "At a charge of +2, its 4 nearest Tb (at first 2.28 to 2.31 Å away) move about 0.3 Å outwards, and its nearest O (at first 2.77 Å away) moves about 0.25 Å inwards. At a charge of +1, with one unpaired electron and 82% of the atoms' spin on four Tb, its 4 nearest Tb (at first 2.28 to 2.31 Å away) move about 0.15 Å outwards, and its nearest O (at first 2.77 Å away) moves about 0.15 Å inwards. At a charge of 0, its 4 nearest Tb (at first 2.28 to 2.31 Å away) move about 0.1 Å outwards, and its nearest O (at first 2.77 Å away) moves about 0.05 Å inwards.", "No run was made at a negative charge, since the search stops where PBEsol shows no level of the defect's own for more electrons, so such a state isn't ruled out."]}, "run_times": {"this_property": ["Our DFT code, r²SCAN DFPT permittivity and Born charges with their ground state (14 atoms, 60 k-points, 768-point k-mesh for the field's response in a reduced basis): 12 min on 16 vCPUs (AMD EPYC).", "Our DFT code, RPA@r²SCAN dielectric matrix at one q-point with its ground state (14 atoms, 3 k-points, 1,225 empty bands, 150 eV screening cutoff): 38 s on 16 vCPUs (Intel Xeon).", "Our DFT code, DD-RSH-CAM single point (14 atoms, 36 k-points): 2.4 min on 16 vCPUs (Intel Xeon).", "Our DFT code, DD-RSH-CAM's screened stand-in single point with band energies (14 atoms, 36 k-points, bands at 2 k-points): 3.1 min on 16 vCPUs (Intel Xeon).", "Our DFT code, r²SCAN single point (14 atoms, 36 k-points): 11 s on 4 vCPUs (AMD EPYC).", "Our DFT code, HSE06 single point with band energies (14 atoms, 36 k-points, bands at 2 k-points): 2.6 min on 16 vCPUs (AMD EPYC).", "Our DFT code, r²SCAN single point with band energies (14 atoms, 81 k-points, bands at 4 k-points): 24 s on 4 vCPUs (AMD EPYC).", "Our DFT code, r²SCAN DFPT Γ-point phonons, permittivity and Born charges with their ground state (14 atoms, 60 k-points, 768-point k-mesh for the field's response in a reduced basis): 24 min on 16 vCPUs (AMD EPYC).", "pydefect, finite-size charge corrections, 8 runs: 2 s each on 4 vCPUs, summing to 16 s.", "Its runs, timed or not, include those on the perfect crystal, and the semilocal search for the defect's structures."]}}